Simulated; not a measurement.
{"formula": "Y3Au2Al7", "space_group": "R-3m", "property": "optical response and colour of a metal", "method": {"name": "r²SCAN", "program": "dft", "known_error": "In our tests on 21 metals, its reflectance near 633 nm missed the measured one by 4 percentage points in the median, but by 19 to 28 in copper, TiN and AuAl₂, and in an earlier test by 38 in VN."}, "notes": ["The spectrum is that of independent particles, without local fields or spin–orbit coupling. The free electrons' damping isn't calculated, but taken as 0.1 eV. The transitions between bands are smeared by 0.1 eV, and their lifetimes, which would smooth peaks and dips, are left out.", "A reflectance is a flat surface's at normal incidence, and the colour is that of its mirror reflection in daylight. They and ε are means over polarisations. The film is free-standing and has that mean ε, and the sunlight is AM1.5G. The sphere is far smaller than the wavelength, and a value for a range is a mean over photon energy.", "The lowest plasmon is taken as the first energy at which ε₁ rises through zero with an ε₂ under 2, or under 5 if that zero is sharp. The strongest peak of energy loss can lie far higher. Over 8 eV ε₁ often grazes zero, so the plasmon can be many eV wide, and another zero could have counted. Its energy hasn't been tested against measurement."], "values": {"unscreened_plasma_energy_of_free_electrons_eV": 3.91, "least_unscreened_plasma_energy_over_polarisations_eV": 3.34, "polarisation_of_plasmon_and_onset": "across c", "lowest_plasmon_eV": 14.41, "interband_onset_eV": null, "reflectance_percent": {"450 nm": 57, "550 nm": 59, "633 nm": 59, "650 nm": 59}, "permittivity_at_633_nm": {"ε1": 0.38, "ε2": 28}, "interband_ε2": {"0.5 eV": 46, "0.75 eV": 24, "1 eV": 26, "1.25 eV": 31, "1.5 eV": 38, "2 eV": 27, "3 eV": 19, "5 eV": 6.8}, "colour_CIELAB": {"L*": 81, "a*": -1, "b*": 2, "C*": 2}, "sunlight_absorbed_by_an_opaque_piece_percent": 40, "daylight_through_a_10_nm_film_percent": 17, "width_of_hyperbolic_range_eV": 0.0, "absorption_of_a_small_sphere_in_water_um2_per_um3": {"400 to 700 nm": 12, "700 to 1350 nm": 3.9}, "mean_interband_ε2_from_800_to_2500_nm": 31}, "structure": {"cell": {"a": 5.542, "c": 26.077}, "sites": [["Y", "3a", 0, 0, 0], ["Y", "6c", 0, 0, 0.1426], ["Au", "6c", 0, 0, 0.3359], ["Al", "3b", 0, 0, 0.5], ["Al", "18h", 0.1628, 0.8372, 0.2508]], "relaxed_in": "r²SCAN", "starting_structure": "a calculated one from the Alexandria database"}, "ground_state": {"method": "r²SCAN", "program": "dft", "energy_above_hull_meV_per_atom": 20, "magnetic_order": "none"}, "notes_on_the_results": {"notes": ["The free electrons' plasma energy is 3.91 eV (4.2 across c and 3.3 along c). The plasmon is given for light polarised across c, where the crystal conducts best. That polarisation's ε₁ first rises through zero at 0.89 eV, but with an ε₂ of 26 that is too damped to count as a plasmon. The lowest zero that is sharp, or has little loss, is the plasmon at 14.41 eV.", "Up to 8 eV, the mean ε₂ of the transitions between bands has a local peak of 38 at 1.5 eV. For light polarised across c, the ε₂ of the transitions between bands is already over 1 at 0.3 eV, the lowest energy that is looked at, so no onset is given. A clear window, in which it stays under 1 just above the plasmon, is looked for only where the plasmon lies under 5 eV.", "At 633 nm, by axis, ε is −0.23 + 27i across c and 1.6 + 29i along c.", "The absorption of a small sphere of it in water has no strong, clear peak between 0.5 and 5 eV, but rises to 74 μm² per μm³ by 5 eV. The sphere's plasmon needs ε₁ near −3.5 and a small ε₂.", "From 1.93 eV to 2.17 eV, ε₁ is negative for one polarisation and positive for another, and that is the widest of several such stretches. But to count as hyperbolic it has to be larger in size than ε₂ in both, and no such range is 0.05 eV wide. Within that stretch it comes nearest at 2.08 eV, where ε is −0.99 + 26i across c and 1.0 + 28i along c."]}, "run_times": {"this_property": ["r²SCAN single point with independent-particle optics (12 atoms, 256 k-points, 130 bands, k·p interpolation between the k-points): 88 s on 4 vCPUs (AMD EPYC)."]}}